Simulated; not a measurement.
{"formula": "La2NiGe", "space_group": "P2_1/m", "property": "orbital make-up of the electronic states", "method": {"name": "r²SCAN, with Löwdin's projections of the states", "program": "our DFT code", "known_error": "In our tests on 61 crystals, our DFT code and VASP agreed within 0.05 eV on a centre and 1 point on a share nine times in ten, but another choice of orbitals often changes a share by 10 to 60% of itself, and typically moves a centre by 0.1 eV, or by 0.3 for an early metal's d and 0.7 for a metal's p."}, "notes": ["Our DFT code projects the states on free atoms' orbitals, made orthogonal by Löwdin's method, and our own script averages over energy, so counts and shares are approximate.", "A shell's centre is the mean energy of the middle 80% of its filled states, over all its element's atoms, and its marks are the means around their 10% and 90% points. Its count includes its share of the bonds, so a formally empty shell has one too.", "Energies are from the Fermi level, and states are counted down to −12 eV, or −17 for La 5d, Ge 4s and Ge 4p. A shell may have gaps between its marks, so its centre is a mean and needn't be a level. Weight in a distant band can pull a mark far out, and the centre too.", "Densities of states are of both spins, and are converged to about 5%, except beside narrow peaks and in dips. Those at the Fermi level are averaged over about 0.1 eV, so beside a steep edge they take in its tail.", "The rest of the states lies in shells that aren't named, such as most elements' outer s, or in no orbital, as between the atoms. Most metals' empty p shells aren't projected on, so their neighbours' counts and shares take in part of that weight.", "The d shell of La is wide enough to take in part of the neighbours' states, so its weight in the filled states and at the Fermi level can be too high.", "The f shell of La is empty in the free atom, so its count is mixed in from other states, and its weight in the filled states and at the Fermi level depends much on the projection."], "caution": "The crystal's structure or ground state is in some doubt; see the notes after the results.", "structure": {"cell": {"a": 6.105, "b": 4.349, "c": 8.197, "beta": 109.51}, "sites": [["La", "2e", 0.2287, 0.25, 0.4105], ["La", "2e", 0.2369, 0.25, 0.9555], ["Ni", "2e", 0.5481, 0.25, 0.7673], ["Ge", "2e", 0.6722, 0.25, 0.2952]], "relaxed_in": "r²SCAN", "starting_structure": "a calculated one from the Alexandria database"}, "values": {"filled_shells": {"La 5d": {"electrons_per_atom": 2.2, "centre_eV": -1.78, "lower_mark_eV": -5.3, "upper_mark_eV": -0.3}, "La 4f": {"electrons_per_atom": 0.2, "centre_eV": -1.35, "lower_mark_eV": -3.4, "upper_mark_eV": -0.2}, "Ni 3d": {"electrons_per_atom": 8.8, "centre_eV": -1.85, "lower_mark_eV": -2.6, "upper_mark_eV": -1.0}, "Ge 4s": {"electrons_per_atom": 1.4, "centre_eV": -8.3, "lower_mark_eV": -8.6, "upper_mark_eV": -6.1}, "Ge 4p": {"electrons_per_atom": 3.0, "centre_eV": -2.12, "lower_mark_eV": -3.7, "upper_mark_eV": -0.5}}, "states_at_the_fermi_level_per_eV_per_atom": 0.77, "mean_states_per_eV_per_atom_in_ranges_from_the_fermi_level": {"−1.5 to 0 eV": 0.91, "−0.3 to 0 eV": 0.75, "0 to 0.3 eV": 0.86, "0 to 1.5 eV": 0.94}, "shares_at_the_fermi_level_percent": {"La 5d": 60, "Ni 3d": 12, "Ge 4p": 10, "La 4f": 5, "Ge 4s": 1, "the rest": 12}, "states_at_the_fermi_level_per_eV_per_atom_of_its_element": {"La 5d": 0.92, "La 4f": 0.078, "Ni 3d": 0.37, "Ge 4s": 0.019, "Ge 4p": 0.32}}, "ground_state": {"method": "r²SCAN", "program": "our DFT code", "energy_above_hull_meV_per_atom": 73, "magnetic_order": "none"}, "notes_on_the_results": {"notes": ["Within 1.5 eV of the Fermi level the density of states, per eV and atom and averaged over about 0.1 eV, is highest (1.56) at the lower end of that range. Within 1.5 eV of the Fermi level it is lowest (0.71) at −0.10 eV.", "The remaining notes are on the crystal's structure and ground state.", "Another structure of this formula, one built by analogy with a form of La₂NiBi, in space group Pnma, lies 72 meV per atom below the crystal."]}, "run_times": {"this_property": ["Our DFT code, r²SCAN single point with density of states (8 atoms, 240 k-points, 1,620-point k-mesh for the density of states): 35 s on 16 vCPUs (AMD EPYC)."]}}